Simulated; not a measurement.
{"formula": "SrCaRu2O6", "space_group": "Pmc2_1", "property": "orbital make-up of the electronic states", "method": {"name": "r²SCAN, with Löwdin's projections of the states", "program": "our DFT code", "known_error": "In our tests on 61 crystals, our DFT code and VASP agreed within 0.05 eV on a centre and 1 point on a share nine times in ten, but another choice of orbitals often changes a share by 10 to 60% of itself, and typically moves a centre by 0.1 eV, or by 0.3 for an early metal's d and 0.7 for a metal's p."}, "notes": ["Our DFT code projects the states on free atoms' orbitals, made orthogonal by Löwdin's method, and our own script averages over energy, so counts and shares are approximate.", "A shell's centre is the mean energy of the middle 80% of its filled states, over all its element's atoms, and its marks are the means around their 10% and 90% points. Its count includes its share of the bonds, so a formally empty shell has one too.", "What a shell has below the lowest energy that is counted, as in the 2s bands of N, O and F, is left out, so its count can be short.", "Energies are from the Fermi level, and states are counted down to −12 eV. A shell may have gaps between its marks, so its centre is a mean and needn't be a level. Weight in a distant band can pull a mark far out, and the centre too.", "Densities of states are of both spins, and are converged to about 5%, except beside narrow peaks and in dips. Those at the Fermi level are averaged over about 0.1 eV, so beside a steep edge they take in its tail.", "The rest of the states lies in shells that aren't named, such as most elements' outer s, or in no orbital, as between the atoms. Most metals' empty p shells aren't projected on, so their neighbours' counts and shares take in part of that weight.", "The empty d shells of Sr and Ca are projected on for the shares, and not for the counts.", "The d shells of Sr and Ca are wide enough to take in part of the neighbours' states, so their weight at the Fermi level can be too high.", "The remaining notes are on the crystal's structure and ground state.", "Without a U, r²SCAN can turn an insulating oxide or halide with moments into a metal.", "r²SCAN can give a metal moments that are too large, or that the real one lacks, and can choose the wrong order."], "caution": "The crystal's structure or ground state is in some doubt; see the notes after the results.", "values": {"filled_shells": {"Ru 4d": {"electrons_per_atom": 5.9, "centre_eV": -4.11, "lower_mark_eV": -7.3, "upper_mark_eV": -0.7}, "O 2p": {"electrons_per_atom": 5.0, "centre_eV": -4.48, "lower_mark_eV": -7.0, "upper_mark_eV": -2.0}}, "states_at_the_fermi_level_per_eV_per_atom": 0.29, "mean_states_per_eV_per_atom_in_ranges_from_the_fermi_level": {"−1.5 to 0 eV": 0.41, "−0.3 to 0 eV": 0.21, "0 to 0.3 eV": 0.39, "0 to 1.5 eV": 0.32}, "shares_at_the_fermi_level_percent": {"Ru 4d": 67, "O 2p": 29, "Sr 4d": 1, "Ca 3d": 1, "the rest": 2}, "states_at_the_fermi_level_per_eV_per_atom_of_its_element": {"Sr 4d": 0.025, "Ca 3d": 0.024, "Ru 4d": 0.99, "O 2p": 0.14}}, "structure": {"cell": {"a": 7.783, "b": 5.461, "c": 5.535}, "sites": [["Sr", "2a", 0, 0.2424, 0], ["Ca", "2b", 0.5, 0.2596, 0.0871], ["Ru", "4c", 0.2547, 0.2485, 0.5374], ["O", "2a", 0, 0.3121, 0.5435], ["O", "2b", 0.5, 0.1644, 0.515], ["O", "4c", 0.2209, 0.043, 0.2457], ["O", "4c", 0.297, 0.4565, 0.8293]], "relaxed_in": "r²SCAN", "starting_structure": "a calculated one from the Materials Project"}, "ground_state": {"method": "r²SCAN", "program": "our DFT code", "energy_above_hull_meV_per_atom": 11, "magnetic_order": "ferromagnetic"}, "notes_on_the_results": {"notes": ["Within 1.5 eV of the Fermi level the density of states, per eV and atom and averaged over about 0.1 eV, is highest (0.60) at −1.25 eV. It stays above half of that from −1.58 to −0.58 eV, which reaches beyond those 1.5 eV. Within 1.5 eV of the Fermi level it is lowest (0.13) at +1.45 eV.", "The remaining notes are on the crystal's structure and ground state.", "The ground state leaves out spin–orbit coupling, which is strong on Ru, and can change or remove the moments, and with them the order and any gap."]}, "run_times": {"this_property": ["Our DFT code, r²SCAN single point with density of states, 2 runs (20 atoms, 245 k-points, 1,296-point k-mesh for the density of states, spin-polarised): 3.0 to 3.5 min each on 16 vCPUs (AMD EPYC).", "Of these, the runs added for the analysis of the shells (methods run: r²SCAN) used 56 vCPU-minutes.", "Of these, the runs added for the analysis of the Fermi level (methods run: r²SCAN) used 48 vCPU-minutes.", "A calculation may also rest on runs that weren't added for it."]}}